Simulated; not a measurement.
{"formula": "La2Ni2GeSi", "space_group": "P-6m2", "property": "surface energy and work function", "of": {"face": "(1 0 -1 0)", "terminations": ["NiGe, with NiSi at 1.18 Å beneath it as cut", "2 La, with NiSi at 1.18 Å beneath it as cut"]}, "method": {"name": "r²SCAN on a slab", "program": "dft", "known_error": "In our r²SCAN tests, work functions were 0.2 eV too low on average and up to 0.7 (37 faces of 16 crystals), and five elements' mean surface energies within 21% of measurement; compounds' are untested."}, "notes": ["The slab has no spin, so any moment that Ni would take up at the face is left out.", "The surface stress is rough: in our test on one face of a metal, it went from 0.8 to 1.9 N/m with the mesh and the thickness.", "The slab's two sides differ, so its energy and stress are their means, and any pair of numbers is in the order of the terminations.", "The slab is bare and stoichiometric. A learned potential (PET-OMat) chose its cut and starting positions, from which r²SCAN relaxed it, with its middle held. A reconstruction may have been missed, and no other thickness was tried."], "structure": {"cell": {"a": 4.085, "c": 8.692}, "sites": [["La", "2g", 0, 0, 0.2475], ["Ni", "1c", "1/3", "2/3", 0], ["Ni", "1f", "2/3", "1/3", 0.5], ["Ge", "1d", "1/3", "2/3", 0.5], ["Si", "1e", "2/3", "1/3", 0]], "relaxed_in": "r²SCAN", "starting_structure": "a calculated one from the Open Quantum Materials Database", "slab": {"atoms": 24, "thickness_A": 14.1, "surface_cell": {"a": 4.08, "b": 8.69, "gamma": 90.0}}}, "values": {"mean_surface_energy_J_per_m2": 1.56, "work_function_eV": [4.58, 2.45], "mean_tensile_surface_stress_averaged_over_directions_N_per_m": 0.5, "outer_atoms_move_out_from_slab_middle_A": [{"Ni": -0.36, "Ge": -0.17}, {"La": -0.23}]}, "ground_state": {"method": "r²SCAN", "program": "dft", "energy_above_hull_meV_per_atom": 46, "magnetic_order": "none"}, "notes_on_the_results": {"notes": ["The cut breaks 16.9 La–Ni (3.19 to 3.22 Å), 11.3 La–Ge (3.22 Å), 5.6 La–Si (3.19 Å), 2.8 Ni–Ge (2.36 Å) and 2.8 Ni–Si (2.36 Å) bonds per nm², for the two new faces together.", "Another cut of this face gives 1.51 J/m², as the mean of its two sides."]}, "run_times": {"this_property": ["The learned potential PET-OMat, first guess at the structure, which DFT may not use (6 atoms): 13 s on 4 vCPUs (AMD EPYC).", "The learned potential PET-OMat, screening and relaxations of candidate slabs, 3 runs (at most 112 atoms): from 27 s (1 face) to 3.7 min (13 faces) on 16 vCPUs (AMD EPYC), summing to 5.0 min.", "r²SCAN relaxation in a fixed cell, 5 runs (cell with vacuum): from 20 s (12 atoms, 81 k-points, 5 steps) to 3.2 min (24 atoms, 54 k-points, 5 steps) on 16 vCPUs (Intel Xeon), summing to 8.8 min.", "r²SCAN single point, 5 runs: from 55 s (12 atoms, 896 k-points) to 1.9 min (24 atoms, 98 k-points, cell with vacuum) on 16 vCPUs (Intel Xeon), summing to 7.4 min.", "r²SCAN single point, 4 runs: from 26 s (6 atoms, 1,568 k-points) to 3.0 min (6 atoms, 1,680 k-points) on 4 vCPUs (Intel Xeon), summing to 6.1 min.", "Together these used 6.1 vCPU-hours.", "These runs were for 5 cuts of its faces together."]}}